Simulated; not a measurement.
{"formula": "Nb2PdSe4S2", "space_group": "C2/m", "property": "orbital make-up of the electronic states", "method": {"name": "r²SCAN+rVV10, with Löwdin's projections of the states", "program": "our DFT code", "known_error": "In our tests on 61 crystals, our DFT code and VASP agreed within 0.05 eV on a centre and 1 point on a share nine times in ten, but another choice of orbitals often changes a share by 10 to 60% of itself, and typically moves a centre by 0.1 eV, or by 0.3 for an early metal's d and 0.7 for a metal's p."}, "notes": ["Our DFT code projects the states on free atoms' orbitals, made orthogonal by Löwdin's method, and our own script averages over energy, so counts and shares are approximate.", "A shell's centre is the mean energy of the middle 80% of its filled states, over all its element's atoms, and its marks are the means around their 10% and 90% points. Its count includes its share of the bonds, so a formally empty shell has one too.", "Energies are from the Fermi level, and states are counted down to −12 eV, or −17 for Nb 4d, Se 4p and S 3p. A shell may have gaps between its marks, so its centre is a mean and needn't be a level. Weight in a distant band can pull a mark far out, and the centre too.", "Densities of states are of both spins, and are converged to about 5%, except beside narrow peaks and in dips. Those at the Fermi level are averaged over about 0.1 eV, so beside a steep edge they take in its tail.", "The rest of the states lies in shells that aren't named, such as most elements' outer s, or in no orbital, as between the atoms. Most metals' empty p shells aren't projected on, so their neighbours' counts and shares take in part of that weight.", "These states are calculated without spin–orbit coupling, which would split Se 4p."], "structure": {"cell": {"a": 12.382, "b": 3.337, "c": 10.162, "beta": 114.88}, "sites": [["Pd", "2a", 0, 0, 0], ["Nb", "4i", 0.3241, 0, 0.7156], ["Se", "4i", 0.0015, 0, 0.2427], ["Se", "4i", 0.3402, 0, 0.4549], ["S", "4i", 0.2069, 0, 0.1236]], "relaxed_in": "r²SCAN+rVV10", "starting_structure": "a calculated one from the Open Quantum Materials Database"}, "values": {"filled_shells": {"Pd 4d": {"electrons_per_atom": 8.9, "centre_eV": -3.43, "lower_mark_eV": -5.5, "upper_mark_eV": -1.6}, "Nb 4d": {"electrons_per_atom": 4.0, "centre_eV": null, "lower_mark_eV": null, "upper_mark_eV": -1.2}, "Se 4p": {"electrons_per_atom": 4.3, "centre_eV": -3.14, "lower_mark_eV": -5.5, "upper_mark_eV": -1.1}, "S 3p": {"electrons_per_atom": 4.4, "centre_eV": -3.57, "lower_mark_eV": -5.7, "upper_mark_eV": -1.4}}, "states_at_the_fermi_level_per_eV_per_atom": 0.16, "mean_states_per_eV_per_atom_in_ranges_from_the_fermi_level": {"−1.5 to 0 eV": 0.44, "−0.3 to 0 eV": 0.16, "0 to 0.3 eV": 0.13, "0 to 1.5 eV": 0.36}, "shares_at_the_fermi_level_percent": {"Nb 4d": 60, "Se 4p": 19, "S 3p": 8, "Pd 4d": 5, "the rest": 8}, "states_at_the_fermi_level_per_eV_per_atom_of_its_element": {"Pd 4d": 0.072, "Nb 4d": 0.44, "Se 4p": 0.07, "S 3p": 0.059}}, "ground_state": {"method": "r²SCAN+rVV10", "program": "our DFT code", "energy_above_hull_meV_per_atom": 4, "magnetic_order": "none"}, "notes_on_the_results": {"notes": ["Part of Nb 4d lies far down, among the s bands, which pull its lower mark down to −9.5 eV, and can pull its centre too, which comes out at −3.45 eV, so neither is given as a value.", "Within 1.5 eV of the Fermi level the density of states, per eV and atom and averaged over about 0.1 eV, is highest (1.01) at −1.40 eV. Within 1.5 eV of the Fermi level it is lowest (0.11) at +0.25 eV."]}, "run_times": {"this_property": ["Our DFT code, r²SCAN+rVV10 single point with density of states (9 atoms, 11×11×11 k-mesh, 21×21×21 k-mesh for the density of states): 3.0 min on 16 vCPUs (AMD EPYC)."]}}